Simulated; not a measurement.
{"formula": "SnTe2S6", "space_group": "C2/m", "property": "Mössbauer parameters", "of": {"nucleus": "119Sn"}, "method": {"name": "r²SCAN+rVV10", "program": "dft", "known_error": "In our tests its isomer shifts missed 27 measured ones by 0.12 mm/s on average, and its splittings were typically a quarter off, and too large for tin(II)."}, "notes": ["The parameters are for atoms at rest. Velocities are for the γ ray of 23.87 keV. The splitting has the sign of eQVzz, for the excited level's tabulated quadrupole moment Q of −132 mb (Stone, IAEA, INDC(NDS)-0833, 2021).", "The isomer shift is against CaSnO₃ or SnO₂, from the density at the nucleus by a straight line that is fitted to the measured shifts of 27 sites. How well it ranks similar crystals hasn't been tested.", "Spin–orbit coupling is left out, which can move the gradients at and beside Sn and Te. In our tests it moved some heavy elements' by next to nothing, and Bi's in Bi₂Se₃ by over half.", "The remaining notes are on the crystal's structure and ground state.", "Without spin–orbit coupling, a narrow gap in r²SCAN+rVV10 of a compound of Sb, Te, Hg or Tl can be too wide as well as too narrow."], "structure": {"cell": {"a": 16.111, "b": 3.753, "c": 7.366, "beta": 100.21}, "sites": [["Sn", "2a", 0, 0, 0], ["Te", "4i", 0.3361, 0, 0.6772], ["S", "4i", 0.1585, 0, 0.0524], ["S", "4i", 0.1547, 0, 0.5658], ["S", "4i", 0.4973, 0, 0.7528]], "relaxed_in": "r²SCAN+rVV10", "starting_structure": "a calculated one from the Alexandria database"}, "values": {"sites": {"Sn": {"isomer_shift_mm_per_s": 1.13, "quadrupole_splitting_mm_per_s": 0.69, "Vzz_1e21_V_per_m2": -8.19, "asymmetry": 0.25, "Vzz_axis": "towards a neighbouring S"}}}, "ground_state": {"method": "r²SCAN+rVV10", "program": "dft", "energy_above_hull_meV_per_atom": 63, "magnetic_order": "none"}, "notes_on_the_results": {"notes": ["By Löwdin's projections, Sn's valence shell holds 1.18 s and 2.00 p electrons, of which the p orbital along the axis of Vzz holds 0.68 electrons, and the two across it 0.66 each on average. These counts move charge from anions to cations, so they compare only between sites with like neighbours, and to about 0.03 electron. In our tests an imbalance of under 0.2 electron followed the gradient poorly. In a few test crystals an s electron was worth about +3.6 mm/s of shift, and a p electron −0.4."]}, "run_times": {"this_property": ["r²SCAN+rVV10 single point with electric field gradients (9 atoms, 200 k-points): 7 s on 16 vCPUs (AMD EPYC).", "r²SCAN+rVV10 single point (9 atoms, 200 k-points): 8 s on 16 vCPUs (AMD EPYC).", "Together these used 4.0 vCPU-minutes."]}}